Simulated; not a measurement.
{"formula": "LiNb3Cl8", "space_group": "Cmce", "property": "refractive index and optical absorption", "method": {"name": "r²SCAN by independent particles, moved to HSE06's gap, without excitons, local fields, phonons or spin–orbit coupling", "program": "dft", "known_error": "In our tests on 54 crystals with direct gaps over 1.2 eV, it missed the refractive index measured below the gap by 3% on average, while Abbe numbers were about a quarter too high, and absorption near the edge was often only half the measured."}, "notes": ["The onsets share the error of HSE06's gap. We have no test on such crystals, and in our tests on other compounds of early transition metals HSE06 was usually wider than the measured gap, mostly an edge of absorption, by 0.4 to 1.0 eV."], "structure": {"cell": {"a": 12.882, "b": 13.299, "c": 13.506}, "sites": [["Li", "8f", 0, 0.0815, 0.0862], ["Nb", "8d", 0.3396, 0, 0], ["Nb", "8f", 0, 0.0907, 0.3776], ["Nb", "8f", 0, 0.1246, 0.5898], ["Cl", "8d", 0.1343, 0, 0], ["Cl", "8f", 0, 0.0406, 0.7527], ["Cl", "8f", 0, 0.2061, 0.207], ["Cl", "8f", 0, 0.2438, 0.96], ["Cl", "16g", 0.1876, 0.1094, 0.3566], ["Cl", "16g", 0.188, 0.147, 0.6072]], "relaxed_in": "r²SCAN", "starting_structure": "a calculated one from the Materials Project"}, "values": {"refractive_index_at_long_wavelengths": 2.53, "electronic_permittivity": 6.42, "refractive_index_at_589_nm": 1.99, "refractive_index_at_589_nm_by_polarisation": {"along a": 2.03, "along b": 1.97, "along c": 1.98}, "birefringence_at_long_wavelengths": 0.012, "birefringence_at_589_nm": 0.064, "abbe_number": null, "onset_of_direct_absorption_at_1_per_μm_eV": 1.37, "onset_above_band_gap_eV": 0.01, "onset_of_direct_absorption_at_10_per_μm_eV": 1.47, "direct_absorption_at_589_nm_per_μm": 0, "efficiency_of_an_ideal_solar_cell_0.5_μm_thick_by_direct_absorption_percent": 21.8}, "ground_state": {"method": "r²SCAN", "program": "dft", "energy_above_hull_meV_per_atom": 0, "magnetic_order": "none"}, "notes_on_the_results": {"notes": ["Every transition is moved up by 0.35 eV, which makes the least direct gap 1.37 eV, as in HSE06. That is also its band gap, to within 0.02 eV.", "The transition across r²SCAN's least direct gap, at Γ, is allowed: its Kane energy 2|p|²/m is 1.02 eV, as a mean over polarisations (1.1 along a, 0.94 along b and 0.99 along c). That is summed over the 7 transitions within about 0.03 eV of the lowest.", "The polarisations' onsets lie close together: their spread, from where one reaches 1 per μm to where all do, is 0.02 eV.", "Up to 8 eV, the mean ε₂, smoothed by 0.1 eV, has 5 peaks, of which the lowest in energy and the most prominent are 9.5 at 1.6 eV, 9.9 at 3.3 eV, 13 at 4.8 eV and 4.1 at 6.4 eV.", "The mean index rises by 1.4310 from 656 to 486 nm, for an Abbe number of 0.7, which doesn't count, since the crystal absorbs at or near those wavelengths.", "Sunlight (AM1.5G) offers 34.3 mA/cm² above the band gap of 1.36 eV, of which a film 500 nm thick on a mirror, with no reflection at its front, absorbs 22.5. With only the radiative loss of a perfect absorber with that gap, a film's efficiency would be 21.8%.", "The remaining notes are on the crystal's structure and ground state.", "At its size, the gap in r²SCAN is typically 20 to 40% too narrow, by our tests, and can be under half the real one."]}, "run_times": {"this_property": ["HSE06 single point with band energies (48 atoms, 4 k-points, bands at 3 k-points): 30 s on 32 vCPUs (AMD EPYC).", "r²SCAN single point with independent-particle optics (48 atoms, 16 k-points, 467 bands, k·p interpolation between the k-points): 1.7 min on 16 vCPUs (AMD EPYC).", "r²SCAN single point with independent-particle optics (48 atoms, 16 k-points, 1 k-point for the optics, 130 empty bands): 46 s on 16 vCPUs (AMD EPYC).", "Together these used 55 vCPU-minutes."]}}